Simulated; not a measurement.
{"material": "amorphous Si₀.₇Sc₀.₃O₁.₈₅ on GaN", "family": "amorphous insulators on GaN and silicon carbide", "design": {"channel": "GaN", "host": "Si", "guest": "Sc", "share": 0.3, "nitrogen": 0}, "what": "one periodic stack of amorphous Si₀.₇Sc₀.₃O₁.₈₅ and GaN(0001), with two interfaces", "formula": "Ga120Sc12H18N120O83Si28", "method": "Quenched from the melt with the learned potential PET-MAD, and partly relaxed in r²SCAN with the channel's inner planes held. The barriers use this stack's line-up, HSE06 edges for the channel, and dielectric-dependent PBE0 edges for the vibrating glass. The channel is two mirrored halves, whose backs are capped with hydrogen and face each other across a gap.", "check_against_measurements": {"summary": "Barriers for holes were compared with 18 photoemission values from three groups, mostly of simple oxides on GaN. A change of insulator within one group's values was 0.63 eV off, against 1.03 eV for predicting no change, but among the metal oxides alone it was hardly better than predicting no change. Barriers for electrons failed the same check (1.6 eV off, no better than no change), and oxynitrides, the interface's own dipole and the other properties are unchecked.", "properties": {"barrier for holes": {"bar": "missed, with an error in a change of 0.63 eV, where 0.5 was allowed and predicting no change gives 1.03", "least_change_taken_as_resolved": "0.65 eV"}}, "failed": {"barrier for electrons": "an error in a change of 1.63 eV, against a bar of 0.50 and 1.60 for predicting no change"}}, "known_limit": "Against 12 measured cases on GaN and SiC, ten of this method's conduction edges were within about 0.8 eV, as often high as low. MgO's was about 3 eV too low, and that of an oxide of Al and Ti 1.5 eV too high. So a change in the barrier for electrons between insulators was no better than predicting none.", "caveats": ["By our own rule, a cell is partly crystallised if its cations' strongest Bragg peak is over half a perfect crystal's. Glassy ones have 0.15 to 0.4 of it, and some lie between.", "The hybrid's gaps of these glasses can miss those of real films by about 2 eV either way. Silica's is 9.9 eV against a measured 8.9 (Afanas'ev and Stesmans, 2000), and MgO's barriers on GaN are 2.3 eV for holes and 0.1 for electrons, against a measured 1.2 and 2.8 (Supardan and colleagues, 2019)."], "against_photoemission": "This very pair wasn't compared. In the check's SiO₂ on GaN, the barrier for holes is within 0.1 eV of the median of 2 series of measurements (whose values span 1.2 eV). This design may miss by another amount.", "quench_ps": 13.8, "partly_crystallised": false, "strongest_bragg_peak_of_the_cations": 0.294, "barriers_ev": {"electrons": 3.655, "holes": 1.444}, "r2scan_gap_at_one_k_point_ev": 1.921, "largest_force_left_ev_angstrom": 0.066, "structure_from_learned_potential": {"lattice_angstrom": [[9.567, 5.524, 0.0], [-9.567, 5.524, 0.0], [0.0, 0.0, 46.994]], "sites_fractional": [["Ga", 0.0045, 0.5002, 0.5932], ["Ga", 0.1709, 0.8351, 0.5981], ["Ga", 0.0054, 0.004, 0.5978], ["Ga", 0.1645, 0.3319, 0.5994], ["Ga", 0.3449, 0.6763, 0.5995], ["Ga", 0.3398, 0.1706, 0.5991], ["Ga", 0.5, 0.5005, 0.5977], ["Ga", 0.6722, 0.833, 0.5954], ["Ga", 0.506, 0.0081, 0.5958], ["Ga", 0.6728, 0.3396, 0.5925], ["Ga", 0.8384, 0.6696, 0.594], ["Ga", 0.8343, 0.1626, 0.5942], ["N", 0.1746, 0.6697, 0.5844], ["N", 0.3368, 0.0036, 0.5841], ["N", 0.1735, 0.1706, 0.5845], ["N", 0.3317, 0.5022, 0.5852], ["N", 0.5074, 0.8414, 0.5831], ["N", 0.5013, 0.3349, 0.5832], ["N", 0.6676, 0.6628, 0.5827], ["N", 0.8391, 0.9984, 0.5824], ["N", 0.6717, 0.1713, 0.5817], ["N", 0.8404, 0.5049, 0.5805], ["N", 0.0057, 0.8378, 0.5832], ["N", 0.0017, 0.331, 0.5825], ["Ga", 0.1691, 0.6683, 0.5422], ["Ga", 0.3335, 0.001, 0.5422], ["Ga", 0.1678, 0.1675, 0.5426], ["Ga", 0.3324, 0.5002, 0.5429], ["Ga", 0.5005, 0.834, 0.5418], ["Ga", 0.4986, 0.3332, 0.5417], ["Ga", 0.6661, 0.6654, 0.5414], ["Ga", 0.8344, 0.9991, 0.5413], ["Ga", 0.667, 0.1666, 0.5406], ["Ga", 0.8343, 0.5009, 0.54], ["Ga", 0.0015, 0.8347, 0.5418], ["Ga", 0.0009, 0.3326, 0.5412], ["N", 0.0, 0.5, 0.5282], ["N", 0.1667, 0.8333, 0.5282], ["N", 0.0, 0.0, 0.5282], ["N", 0.1667, 0.3333, 0.5282], ["N", 0.3333, 0.6667, 0.5282], ["N", 0.3333, 0.1667, 0.5282], ["N", 0.5, 0.5, 0.5282], ["N", 0.6667, 0.8333, 0.5282], ["N", 0.5, 0.0, 0.5282], ["N", 0.6667, 0.3333, 0.5282], ["N", 0.8333, 0.6667, 0.5282], ["N", 0.8333, 0.1667, 0.5282], ["Ga", 0.0, 0.5, 0.4865], ["Ga", 0.1667, 0.8333, 0.4865], ["Ga", 0.0, 0.0, 0.4865], ["Ga", 0.1667, 0.3333, 0.4865], ["Ga", 0.3333, 0.6667, 0.4865], ["Ga", 0.3333, 0.1667, 0.4865], ["Ga", 0.5, 0.5, 0.4865], ["Ga", 0.6667, 0.8333, 0.4865], ["Ga", 0.5, 0.0, 0.4865], ["Ga", 0.6667, 0.3333, 0.4865], ["Ga", 0.8333, 0.6667, 0.4865], ["Ga", 0.8333, 0.1667, 0.4865], ["N", 0.1667, 0.6667, 0.4729], ["N", 0.3333, 1.0, 0.4729], ["N", 0.1667, 0.1667, 0.4729], ["N", 0.3333, 0.5, 0.4729], ["N", 0.5, 0.8333, 0.4729], ["N", 0.5, 0.3333, 0.4729], ["N", 0.6667, 0.6667, 0.4729], ["N", 0.8333, 1.0, 0.4729], ["N", 0.6667, 0.1667, 0.4729], ["N", 0.8333, 0.5, 0.4729], ["N", 0.0, 0.8333, 0.4729], ["N", 1.0, 0.3333, 0.4729], ["Ga", 0.1667, 0.6667, 0.4312], ["Ga", 0.3333, 1.0, 0.4312], ["Ga", 0.1667, 0.1667, 0.4312], ["Ga", 0.3333, 0.5, 0.4312], ["Ga", 0.5, 0.8333, 0.4312], ["Ga", 0.5, 0.3333, 0.4312], ["Ga", 0.6667, 0.6667, 0.4312], ["Ga", 0.8333, 1.0, 0.4312], ["Ga", 0.6667, 0.1667, 0.4312], ["Ga", 0.8333, 0.5, 0.4312], ["Ga", 0.0, 0.8333, 0.4312], ["Ga", 1.0, 0.3333, 0.4312], ["N", 0.0, 0.5, 0.4176], ["N", 0.1667, 0.8333, 0.4176], ["N", 0.0, 0.0, 0.4176], ["N", 0.1667, 0.3333, 0.4176], ["N", 0.3333, 0.6667, 0.4176], ["N", 0.3333, 0.1667, 0.4176], ["N", 0.5, 0.5, 0.4176], ["N", 0.6667, 0.8333, 0.4176], ["N", 0.5, 0.0, 0.4176], ["N", 0.6667, 0.3333, 0.4176], ["N", 0.8333, 0.6667, 0.4176], ["N", 0.8333, 0.1667, 0.4176], ["Ga", 0.0, 0.5, 0.376], ["Ga", 0.1667, 0.8333, 0.376], ["Ga", 0.0, 0.0, 0.376], ["Ga", 0.1667, 0.3333, 0.376], ["Ga", 0.3333, 0.6667, 0.376], ["Ga", 0.3333, 0.1667, 0.376], ["Ga", 0.5, 0.5, 0.376], ["Ga", 0.6667, 0.8333, 0.376], ["Ga", 0.5, 0.0, 0.376], ["Ga", 0.6667, 0.3333, 0.376], ["Ga", 0.8333, 0.6667, 0.376], ["Ga", 0.8333, 0.1667, 0.376], ["N", 0.1667, 0.6667, 0.3624], ["N", 0.3333, 1.0, 0.3624], ["N", 0.1667, 0.1667, 0.3624], ["N", 0.3333, 0.5, 0.3624], ["N", 0.5, 0.8333, 0.3624], ["N", 0.5, 0.3333, 0.3624], ["N", 0.6667, 0.6667, 0.3624], ["N", 0.8333, 1.0, 0.3624], ["N", 0.6667, 0.1667, 0.3624], ["N", 0.8333, 0.5, 0.3624], ["N", 0.0, 0.8333, 0.3624], ["N", 1.0, 0.3333, 0.3624], ["H", 0.3333, 1.0, 0.3407], ["H", 0.1667, 0.1667, 0.3407], ["H", 0.3333, 0.5, 0.3407], ["H", 0.5, 0.8333, 0.3407], ["H", 0.6667, 0.6667, 0.3407], ["H", 0.6667, 0.1667, 0.3407], ["H", 0.8333, 0.5, 0.3407], ["H", 0.0, 0.8333, 0.3407], ["H", 1.0, 0.3333, 0.3407], ["Ga", 0.0052, 0.5004, 0.9961], ["Ga", 0.1639, 0.83, 0.0065], ["Ga", 0.0029, 0.002, 0.9985], ["Ga", 0.1618, 0.3295, 0.0015], ["Ga", 0.336, 0.6601, 0.9995], ["Ga", 0.3322, 0.1707, 0.002], ["Ga", 0.4955, 0.4958, 0.0011], ["Ga", 0.6663, 0.834, 0.9985], ["Ga", 0.4929, 0.9936, 0.9989], ["Ga", 0.6667, 0.3309, 0.0018], ["Ga", 0.8264, 0.6603, 0.9995], ["Ga", 0.8282, 0.1659, 0.9985], ["N", 0.1699, 0.6659, 0.0132], ["N", 0.3305, 0.9993, 0.0133], ["N", 0.1621, 0.1623, 0.0151], ["N", 0.3313, 0.4953, 0.015], ["N", 0.4989, 0.8308, 0.0128], ["N", 0.4995, 0.3321, 0.0152], ["N", 0.6634, 0.6666, 0.0134], ["N", 0.8354, 0.0003, 0.0122], ["N", 0.6579, 0.1597, 0.0138], ["N", 0.8402, 0.5017, 0.0129], ["N", 0.9951, 0.8294, 0.0125], ["N", 0.994, 0.3327, 0.0129], ["Ga", 0.1668, 0.664, 0.0555], ["Ga", 0.3352, 0.0016, 0.0559], ["Ga", 0.1655, 0.166, 0.0558], ["Ga", 0.3334, 0.4992, 0.0558], ["Ga", 0.5002, 0.8329, 0.0547], ["Ga", 0.5003, 0.3337, 0.056], ["Ga", 0.6659, 0.6669, 0.055], ["Ga", 0.8338, 0.0005, 0.0543], ["Ga", 0.6658, 0.1656, 0.0551], ["Ga", 0.8355, 0.5006, 0.0546], ["Ga", 0.9975, 0.8331, 0.0555], ["Ga", 0.9985, 0.3334, 0.0545], ["N", 0.0, 0.5, 0.0689], ["N", 0.1667, 0.8333, 0.0689], ["N", 0.0, 0.0, 0.0689], ["N", 0.1667, 0.3333, 0.0689], ["N", 0.3333, 0.6667, 0.0689], ["N", 0.3333, 0.1667, 0.0689], ["N", 0.5, 0.5, 0.0689], ["N", 0.6667, 0.8333, 0.0689], ["N", 0.5, 0.0, 0.0689], ["N", 0.6667, 0.3333, 0.0689], ["N", 0.8333, 0.6667, 0.0689], ["N", 0.8333, 0.1667, 0.0689], ["Ga", 0.0, 0.5, 0.1105], ["Ga", 0.1667, 0.8333, 0.1105], ["Ga", 0.0, 0.0, 0.1105], ["Ga", 0.1667, 0.3333, 0.1105], ["Ga", 0.3333, 0.6667, 0.1105], ["Ga", 0.3333, 0.1667, 0.1105], ["Ga", 0.5, 0.5, 0.1105], ["Ga", 0.6667, 0.8333, 0.1105], ["Ga", 0.5, 0.0, 0.1105], ["Ga", 0.6667, 0.3333, 0.1105], ["Ga", 0.8333, 0.6667, 0.1105], ["Ga", 0.8333, 0.1667, 0.1105], ["N", 0.1667, 0.6667, 0.1242], ["N", 0.3333, 1.0, 0.1242], ["N", 0.1667, 0.1667, 0.1242], ["N", 0.3333, 0.5, 0.1242], ["N", 0.5, 0.8333, 0.1242], ["N", 0.5, 0.3333, 0.1242], ["N", 0.6667, 0.6667, 0.1242], ["N", 0.8333, 1.0, 0.1242], ["N", 0.6667, 0.1667, 0.1242], ["N", 0.8333, 0.5, 0.1242], ["N", 0.0, 0.8333, 0.1242], ["N", 1.0, 0.3333, 0.1242], ["Ga", 0.1667, 0.6667, 0.1658], ["Ga", 0.3333, 1.0, 0.1658], ["Ga", 0.1667, 0.1667, 0.1658], ["Ga", 0.3333, 0.5, 0.1658], ["Ga", 0.5, 0.8333, 0.1658], ["Ga", 0.5, 0.3333, 0.1658], ["Ga", 0.6667, 0.6667, 0.1658], ["Ga", 0.8333, 1.0, 0.1658], ["Ga", 0.6667, 0.1667, 0.1658], ["Ga", 0.8333, 0.5, 0.1658], ["Ga", 0.0, 0.8333, 0.1658], ["Ga", 1.0, 0.3333, 0.1658], ["N", 0.0, 0.5, 0.1794], ["N", 0.1667, 0.8333, 0.1794], ["N", 0.0, 0.0, 0.1794], ["N", 0.1667, 0.3333, 0.1794], ["N", 0.3333, 0.6667, 0.1794], ["N", 0.3333, 0.1667, 0.1794], ["N", 0.5, 0.5, 0.1794], ["N", 0.6667, 0.8333, 0.1794], ["N", 0.5, 0.0, 0.1794], ["N", 0.6667, 0.3333, 0.1794], ["N", 0.8333, 0.6667, 0.1794], ["N", 0.8333, 0.1667, 0.1794], ["Ga", 0.0, 0.5, 0.2211], ["Ga", 0.1667, 0.8333, 0.2211], ["Ga", 0.0, 0.0, 0.2211], ["Ga", 0.1667, 0.3333, 0.2211], ["Ga", 0.3333, 0.6667, 0.2211], ["Ga", 0.3333, 0.1667, 0.2211], ["Ga", 0.5, 0.5, 0.2211], ["Ga", 0.6667, 0.8333, 0.2211], ["Ga", 0.5, 0.0, 0.2211], ["Ga", 0.6667, 0.3333, 0.2211], ["Ga", 0.8333, 0.6667, 0.2211], ["Ga", 0.8333, 0.1667, 0.2211], ["N", 0.1667, 0.6667, 0.2347], ["N", 0.3333, 1.0, 0.2347], ["N", 0.1667, 0.1667, 0.2347], ["N", 0.3333, 0.5, 0.2347], ["N", 0.5, 0.8333, 0.2347], ["N", 0.5, 0.3333, 0.2347], ["N", 0.6667, 0.6667, 0.2347], ["N", 0.8333, 1.0, 0.2347], ["N", 0.6667, 0.1667, 0.2347], ["N", 0.8333, 0.5, 0.2347], ["N", 0.0, 0.8333, 0.2347], ["N", 1.0, 0.3333, 0.2347], ["H", 0.3333, 1.0, 0.2564], ["H", 0.1667, 0.1667, 0.2564], ["H", 0.3333, 0.5, 0.2564], ["H", 0.5, 0.8333, 0.2564], ["H", 0.6667, 0.6667, 0.2564], ["H", 0.6667, 0.1667, 0.2564], ["H", 0.8333, 0.5, 0.2564], ["H", 0.0, 0.8333, 0.2564], ["H", 1.0, 0.3333, 0.2564], ["O", 0.9451, 0.0358, 0.8048], ["Si", 0.0911, 0.1478, 0.7889], ["O", 0.2152, 0.3566, 0.8681], ["Si", 0.1956, 0.3888, 0.7032], ["O", 0.5016, 0.475, 0.9614], ["O", 0.1021, 0.4369, 0.6862], ["O", 0.8552, 0.0452, 0.8569], ["O", 0.8228, 0.4538, 0.7815], ["O", 0.1547, 0.3156, 0.9637], ["O", 0.3881, 0.2936, 0.8403], ["Si", 0.2709, 0.8416, 0.7288], ["O", 0.1996, 0.8183, 0.8622], ["O", 0.4744, 0.9695, 0.8525], ["O", 0.9166, 0.7543, 0.6957], ["O", 0.9737, 0.2563, 0.8937], ["O", 0.1776, 0.8418, 0.6369], ["Si", 0.1745, 0.5377, 0.7534], ["O", 0.6977, 0.3803, 0.6313], ["O", 0.1106, 0.2898, 0.6374], ["O", 0.7399, 0.2109, 0.6743], ["O", 0.6091, 0.9636, 0.7739], ["Si", 0.973, 0.1191, 0.7288], ["Si", 0.3175, 0.8587, 0.8386], ["O", 0.7808, 0.6441, 0.9602], ["Si", 0.1822, 0.0678, 0.943], ["O", 0.7661, 0.1352, 0.8145], ["Si", 0.2027, 0.5887, 0.9409], ["Sc", 0.6697, 0.1519, 0.7172], ["Si", 0.3409, 0.9068, 0.9321], ["Sc", 0.6598, 0.0137, 0.9374], ["O", 0.3572, 0.1835, 0.6396], ["O", 0.2448, 0.4668, 0.7333], ["Si", 0.7808, 0.5176, 0.8084], ["O", 0.6699, 0.3623, 0.9642], ["Sc", 0.7546, 0.5436, 0.7099], ["O", 0.3692, 0.5122, 0.8259], ["Sc", 0.3301, 0.9627, 0.6676], ["O", 0.7088, 0.7987, 0.7631], ["O", 0.1344, 0.8617, 0.7338], ["O", 0.4529, 0.95, 0.9592], ["O", 0.8154, 0.0011, 0.9134], ["O", 0.5794, 0.4478, 0.6821], ["Si", 0.8457, 0.3797, 0.7552], ["Si", 0.2813, 0.354, 0.8371], ["O", 0.5436, 0.224, 0.8708], ["O", 0.8368, 0.1192, 0.7167], ["O", 0.4645, 0.6958, 0.7856], ["O", 0.7115, 0.7152, 0.9043], ["Sc", 0.0177, 0.843, 0.6581], ["O", 0.4719, 0.4802, 0.6359], ["O", 0.1012, 0.2141, 0.7045], ["O", 0.623, 0.5481, 0.738], ["O", 0.3968, 0.7278, 0.637], ["O", 0.7772, 0.1532, 0.9616], ["Si", 0.6504, 0.4842, 0.9508], ["Sc", 0.2955, 0.3561, 0.9381], ["O", 0.4946, 0.1257, 0.6905], ["Si", 0.846, 0.5065, 0.6446], ["O", 0.0077, 0.449, 0.7471], ["O", 0.5335, 0.0628, 0.6352], ["O", 0.659, 0.3852, 0.8258], ["Sc", 0.1799, 0.1651, 0.6608], ["Si", 0.5417, 0.7753, 0.6542], ["O", 0.29, 0.8229, 0.6954], ["O", 0.1747, 0.0022, 0.6792], ["O", 0.77, 0.2118, 0.7612], ["Si", 0.5476, 0.3487, 0.851], ["O", 0.3099, 0.1776, 0.9637], ["Si", 0.1137, 0.401, 0.8849], ["O", 0.0239, 0.9809, 0.9585], ["Sc", 0.0196, 0.6417, 0.8615], ["Sc", 0.9647, 0.3212, 0.6592], ["O", 0.3206, 0.3914, 0.683], ["Si", 0.3366, 0.6154, 0.8076], ["Si", 0.7126, 0.5782, 0.8926], ["O", 0.3241, 0.7191, 0.8294], ["O", 0.6952, 0.1122, 0.889], ["Si", 0.8425, 0.1063, 0.887], ["O", 0.9654, 0.4708, 0.6322], ["O", 0.5208, 0.6598, 0.6781], ["O", 0.601, 0.4965, 0.8671], ["O", 0.6863, 0.8689, 0.817], ["O", 0.2594, 0.7412, 0.9253], ["O", 0.7539, 0.3672, 0.7268], ["O", 0.3981, 0.9778, 0.7432], ["Si", 0.4763, 0.501, 0.6697], ["O", 0.9634, 0.9683, 0.728], ["O", 0.0583, 0.5393, 0.9581], ["Si", 0.9816, 0.8334, 0.7262], ["O", 0.8762, 0.7064, 0.7476], ["O", 0.2183, 0.9437, 0.9365], ["O", 0.2373, 0.6981, 0.7449], ["O", 0.8698, 0.6155, 0.8875], ["O", 0.8466, 0.4918, 0.6775], ["O", 0.6686, 0.8021, 0.6333], ["Si", 0.6169, 0.8302, 0.7854], ["Si", 0.6697, 0.0766, 0.6531], ["O", 0.2019, 0.5278, 0.7868], ["O", 0.1977, 0.0995, 0.7793], ["O", 0.0757, 0.5002, 0.8682], ["O", 0.0333, 0.1902, 0.7598], ["O", 0.1999, 0.4771, 0.9158], ["O", 0.7112, 0.6024, 0.7936], ["O", 0.1963, 0.1706, 0.9179], ["O", 0.8715, 0.6569, 0.6331], ["O", 0.33, 0.6145, 0.9618], ["O", 0.1628, 0.2691, 0.8133], ["Sc", 0.8138, 0.8376, 0.9348], ["O", 0.8071, 0.127, 0.6331], ["Si", 0.5388, 0.0794, 0.878], ["Si", 0.8174, 0.0239, 0.8235], ["Si", 0.665, 0.1185, 0.7876], ["O", 0.4569, 0.0018, 0.9081], ["O", 0.6764, 0.8565, 0.9592], ["O", 0.6016, 0.9288, 0.6702], ["Si", 0.7196, 0.6582, 0.7616], ["Sc", 0.55, 0.2695, 0.6624], ["O", 0.0214, 0.0027, 0.6369], ["Sc", 0.3463, 0.0475, 0.7794], ["O", 0.2913, 0.9198, 0.8101], ["O", 0.9172, 0.6121, 0.8261], ["O", 0.5469, 0.1582, 0.7903], ["O", 0.6373, 0.4587, 0.9175]]}, "structure_after_r2scan": {"lattice_angstrom": [[9.567, 5.524, 0.0], [-9.567, 5.524, 0.0], [0.0, 0.0, 46.994]], "sites_fractional": [["Ga", 0.0027, 0.5006, 0.5939], ["Ga", 0.1695, 0.8361, 0.5986], ["Ga", 0.0039, 0.0044, 0.598], ["Ga", 0.1628, 0.333, 0.5999], ["Ga", 0.3431, 0.6772, 0.5995], ["Ga", 0.3384, 0.1712, 0.5998], ["Ga", 0.4973, 0.5007, 0.5984], ["Ga", 0.6701, 0.833, 0.5959], ["Ga", 0.5047, 0.0086, 0.5964], ["Ga", 0.6709, 0.34, 0.5927], ["Ga", 0.8371, 0.6701, 0.5944], ["Ga", 0.8325, 0.163, 0.5948], ["N", 0.1725, 0.6702, 0.5847], ["N", 0.3359, 0.0045, 0.5844], ["N", 0.1725, 0.1716, 0.5849], ["N", 0.3304, 0.5032, 0.5852], ["N", 0.5063, 0.8422, 0.5831], ["N", 0.4995, 0.3357, 0.5835], ["N", 0.666, 0.6629, 0.5832], ["N", 0.8372, 0.9989, 0.5828], ["N", 0.6703, 0.1718, 0.582], ["N", 0.8392, 0.5056, 0.5808], ["N", 0.0044, 0.8381, 0.5834], ["N", 0.9996, 0.3315, 0.5829], ["Ga", 0.1688, 0.6683, 0.5424], ["Ga", 0.3335, 0.0011, 0.5425], ["Ga", 0.168, 0.1678, 0.5429], ["Ga", 0.3321, 0.5003, 0.5431], ["Ga", 0.5005, 0.8344, 0.5419], ["Ga", 0.4982, 0.3334, 0.542], ["Ga", 0.6659, 0.6653, 0.5417], ["Ga", 0.8342, 0.9992, 0.5416], ["Ga", 0.6669, 0.1666, 0.5409], ["Ga", 0.8343, 0.5011, 0.5402], ["Ga", 0.0013, 0.8348, 0.542], ["Ga", 0.0007, 0.3328, 0.5416], ["N", 0.0, 0.5, 0.5282], ["N", 0.1667, 0.8333, 0.5282], ["N", 0.0, 0.0, 0.5282], ["N", 0.1667, 0.3333, 0.5282], ["N", 0.3333, 0.6667, 0.5282], ["N", 0.3333, 0.1667, 0.5282], ["N", 0.5, 0.5, 0.5282], ["N", 0.6667, 0.8333, 0.5282], ["N", 0.5, 0.0, 0.5282], ["N", 0.6667, 0.3333, 0.5282], ["N", 0.8333, 0.6667, 0.5282], ["N", 0.8333, 0.1667, 0.5282], ["Ga", 0.0, 0.5, 0.4865], ["Ga", 0.1667, 0.8333, 0.4865], ["Ga", 0.0, 0.0, 0.4865], ["Ga", 0.1667, 0.3333, 0.4865], ["Ga", 0.3333, 0.6667, 0.4865], ["Ga", 0.3333, 0.1667, 0.4865], ["Ga", 0.5, 0.5, 0.4865], ["Ga", 0.6667, 0.8333, 0.4865], ["Ga", 0.5, 0.0, 0.4865], ["Ga", 0.6667, 0.3333, 0.4865], ["Ga", 0.8333, 0.6667, 0.4865], ["Ga", 0.8333, 0.1667, 0.4865], ["N", 0.1667, 0.6667, 0.4729], ["N", 0.3333, 1.0, 0.4729], ["N", 0.1667, 0.1667, 0.4729], ["N", 0.3333, 0.5, 0.4729], ["N", 0.5, 0.8333, 0.4729], ["N", 0.5, 0.3333, 0.4729], ["N", 0.6667, 0.6667, 0.4729], ["N", 0.8333, 1.0, 0.4729], ["N", 0.6667, 0.1667, 0.4729], ["N", 0.8333, 0.5, 0.4729], ["N", 0.0, 0.8333, 0.4729], ["N", 1.0, 0.3333, 0.4729], ["Ga", 0.1667, 0.6667, 0.4312], ["Ga", 0.3333, 1.0, 0.4312], ["Ga", 0.1667, 0.1667, 0.4312], ["Ga", 0.3333, 0.5, 0.4312], ["Ga", 0.5, 0.8333, 0.4312], ["Ga", 0.5, 0.3333, 0.4312], ["Ga", 0.6667, 0.6667, 0.4312], ["Ga", 0.8333, 1.0, 0.4312], ["Ga", 0.6667, 0.1667, 0.4312], ["Ga", 0.8333, 0.5, 0.4312], ["Ga", 0.0, 0.8333, 0.4312], ["Ga", 1.0, 0.3333, 0.4312], ["N", 0.0, 0.5, 0.4176], ["N", 0.1667, 0.8333, 0.4176], ["N", 0.0, 0.0, 0.4176], ["N", 0.1667, 0.3333, 0.4176], ["N", 0.3333, 0.6667, 0.4176], ["N", 0.3333, 0.1667, 0.4176], ["N", 0.5, 0.5, 0.4176], ["N", 0.6667, 0.8333, 0.4176], ["N", 0.5, 0.0, 0.4176], ["N", 0.6667, 0.3333, 0.4176], ["N", 0.8333, 0.6667, 0.4176], ["N", 0.8333, 0.1667, 0.4176], ["Ga", 0.0, 0.5, 0.376], ["Ga", 0.1667, 0.8333, 0.376], ["Ga", 0.0, 0.0, 0.376], ["Ga", 0.1667, 0.3333, 0.376], ["Ga", 0.3333, 0.6667, 0.376], ["Ga", 0.3333, 0.1667, 0.376], ["Ga", 0.5, 0.5, 0.376], ["Ga", 0.6667, 0.8333, 0.376], ["Ga", 0.5, 0.0, 0.376], ["Ga", 0.6667, 0.3333, 0.376], ["Ga", 0.8333, 0.6667, 0.376], ["Ga", 0.8333, 0.1667, 0.376], ["N", 0.1667, 0.6667, 0.3624], ["N", 0.3333, 1.0, 0.3624], ["N", 0.1667, 0.1667, 0.3624], ["N", 0.3333, 0.5, 0.3624], ["N", 0.5, 0.8333, 0.3624], ["N", 0.5, 0.3333, 0.3624], ["N", 0.6667, 0.6667, 0.3624], ["N", 0.8333, 1.0, 0.3624], ["N", 0.6667, 0.1667, 0.3624], ["N", 0.8333, 0.5, 0.3624], ["N", 0.0, 0.8333, 0.3624], ["N", 1.0, 0.3333, 0.3624], ["H", 0.3333, 1.0, 0.3407], ["H", 0.1667, 0.1667, 0.3407], ["H", 0.3333, 0.5, 0.3407], ["H", 0.5, 0.8333, 0.3407], ["H", 0.6667, 0.6667, 0.3407], ["H", 0.6667, 0.1667, 0.3407], ["H", 0.8333, 0.5, 0.3407], ["H", 0.0, 0.8333, 0.3407], ["H", 1.0, 0.3333, 0.3407], ["Ga", 0.0035, 0.5007, 0.9966], ["Ga", 0.1629, 0.83, 0.0058], ["Ga", 0.0008, 0.0014, 0.9983], ["Ga", 0.1605, 0.3285, 0.0016], ["Ga", 0.3346, 0.6597, 0.9996], ["Ga", 0.3307, 0.1703, 0.002], ["Ga", 0.4943, 0.4951, 0.0008], ["Ga", 0.667, 0.8335, 0.9985], ["Ga", 0.4925, 0.9931, 0.9989], ["Ga", 0.6648, 0.3296, 0.0017], ["Ga", 0.8248, 0.6593, 0.9989], ["Ga", 0.8273, 0.1649, 0.9985], ["N", 0.1692, 0.6662, 0.0134], ["N", 0.3299, 0.9989, 0.0133], ["N", 0.1607, 0.1614, 0.0153], ["N", 0.3306, 0.4947, 0.0149], ["N", 0.4987, 0.8304, 0.0128], ["N", 0.4983, 0.3319, 0.0152], ["N", 0.6625, 0.6652, 0.0134], ["N", 0.8348, 0.0, 0.0126], ["N", 0.6571, 0.1594, 0.0138], ["N", 0.838, 0.5008, 0.0128], ["N", 0.9935, 0.8282, 0.0123], ["N", 0.993, 0.3327, 0.013], ["Ga", 0.1669, 0.6645, 0.0554], ["Ga", 0.3349, 0.0014, 0.0557], ["Ga", 0.1652, 0.1659, 0.0557], ["Ga", 0.3334, 0.4991, 0.0556], ["Ga", 0.5003, 0.8329, 0.0545], ["Ga", 0.5001, 0.3338, 0.0559], ["Ga", 0.6658, 0.6668, 0.0548], ["Ga", 0.8338, 0.0005, 0.0543], ["Ga", 0.6656, 0.1656, 0.055], ["Ga", 0.8351, 0.5007, 0.0545], ["Ga", 0.9972, 0.8329, 0.0552], ["Ga", 0.9983, 0.3333, 0.0545], ["N", 0.0, 0.5, 0.0689], ["N", 0.1667, 0.8333, 0.0689], ["N", 0.0, 0.0, 0.0689], ["N", 0.1667, 0.3333, 0.0689], ["N", 0.3333, 0.6667, 0.0689], ["N", 0.3333, 0.1667, 0.0689], ["N", 0.5, 0.5, 0.0689], ["N", 0.6667, 0.8333, 0.0689], ["N", 0.5, 0.0, 0.0689], ["N", 0.6667, 0.3333, 0.0689], ["N", 0.8333, 0.6667, 0.0689], ["N", 0.8333, 0.1667, 0.0689], ["Ga", 0.0, 0.5, 0.1105], ["Ga", 0.1667, 0.8333, 0.1105], ["Ga", 0.0, 0.0, 0.1105], ["Ga", 0.1667, 0.3333, 0.1105], ["Ga", 0.3333, 0.6667, 0.1105], ["Ga", 0.3333, 0.1667, 0.1105], ["Ga", 0.5, 0.5, 0.1105], ["Ga", 0.6667, 0.8333, 0.1105], ["Ga", 0.5, 0.0, 0.1105], ["Ga", 0.6667, 0.3333, 0.1105], ["Ga", 0.8333, 0.6667, 0.1105], ["Ga", 0.8333, 0.1667, 0.1105], ["N", 0.1667, 0.6667, 0.1242], ["N", 0.3333, 1.0, 0.1242], ["N", 0.1667, 0.1667, 0.1242], ["N", 0.3333, 0.5, 0.1242], ["N", 0.5, 0.8333, 0.1242], ["N", 0.5, 0.3333, 0.1242], ["N", 0.6667, 0.6667, 0.1242], ["N", 0.8333, 1.0, 0.1242], ["N", 0.6667, 0.1667, 0.1242], ["N", 0.8333, 0.5, 0.1242], ["N", 0.0, 0.8333, 0.1242], ["N", 1.0, 0.3333, 0.1242], ["Ga", 0.1667, 0.6667, 0.1658], ["Ga", 0.3333, 1.0, 0.1658], ["Ga", 0.1667, 0.1667, 0.1658], ["Ga", 0.3333, 0.5, 0.1658], ["Ga", 0.5, 0.8333, 0.1658], ["Ga", 0.5, 0.3333, 0.1658], ["Ga", 0.6667, 0.6667, 0.1658], ["Ga", 0.8333, 1.0, 0.1658], ["Ga", 0.6667, 0.1667, 0.1658], ["Ga", 0.8333, 0.5, 0.1658], ["Ga", 0.0, 0.8333, 0.1658], ["Ga", 1.0, 0.3333, 0.1658], ["N", 0.0, 0.5, 0.1794], ["N", 0.1667, 0.8333, 0.1794], ["N", 0.0, 0.0, 0.1794], ["N", 0.1667, 0.3333, 0.1794], ["N", 0.3333, 0.6667, 0.1794], ["N", 0.3333, 0.1667, 0.1794], ["N", 0.5, 0.5, 0.1794], ["N", 0.6667, 0.8333, 0.1794], ["N", 0.5, 0.0, 0.1794], ["N", 0.6667, 0.3333, 0.1794], ["N", 0.8333, 0.6667, 0.1794], ["N", 0.8333, 0.1667, 0.1794], ["Ga", 0.0, 0.5, 0.2211], ["Ga", 0.1667, 0.8333, 0.2211], ["Ga", 0.0, 0.0, 0.2211], ["Ga", 0.1667, 0.3333, 0.2211], ["Ga", 0.3333, 0.6667, 0.2211], ["Ga", 0.3333, 0.1667, 0.2211], ["Ga", 0.5, 0.5, 0.2211], ["Ga", 0.6667, 0.8333, 0.2211], ["Ga", 0.5, 0.0, 0.2211], ["Ga", 0.6667, 0.3333, 0.2211], ["Ga", 0.8333, 0.6667, 0.2211], ["Ga", 0.8333, 0.1667, 0.2211], ["N", 0.1667, 0.6667, 0.2347], ["N", 0.3333, 1.0, 0.2347], ["N", 0.1667, 0.1667, 0.2347], ["N", 0.3333, 0.5, 0.2347], ["N", 0.5, 0.8333, 0.2347], ["N", 0.5, 0.3333, 0.2347], ["N", 0.6667, 0.6667, 0.2347], ["N", 0.8333, 1.0, 0.2347], ["N", 0.6667, 0.1667, 0.2347], ["N", 0.8333, 0.5, 0.2347], ["N", 0.0, 0.8333, 0.2347], ["N", 1.0, 0.3333, 0.2347], ["H", 0.3333, 1.0, 0.2564], ["H", 0.1667, 0.1667, 0.2564], ["H", 0.3333, 0.5, 0.2564], ["H", 0.5, 0.8333, 0.2564], ["H", 0.6667, 0.6667, 0.2564], ["H", 0.6667, 0.1667, 0.2564], ["H", 0.8333, 0.5, 0.2564], ["H", 0.0, 0.8333, 0.2564], ["H", 1.0, 0.3333, 0.2564], ["O", 0.9377, 0.0256, 0.8047], ["Si", 0.0832, 0.1448, 0.7898], ["O", 0.1889, 0.3741, 0.8667], ["Si", 0.1853, 0.3882, 0.7047], ["O", 0.4971, 0.4708, 0.9611], ["O", 0.0948, 0.4388, 0.6873], ["O", 0.8522, 0.0408, 0.8568], ["O", 0.8153, 0.4564, 0.7847], ["O", 0.1498, 0.3124, 0.964], ["O", 0.3623, 0.2916, 0.8459], ["Si", 0.2637, 0.8436, 0.7295], ["O", 0.1747, 0.8177, 0.862], ["O", 0.4504, 0.9632, 0.8533], ["O", 0.9108, 0.7538, 0.6962], ["O", 0.9549, 0.252, 0.8943], ["O", 0.1743, 0.8467, 0.6373], ["Si", 0.1631, 0.5396, 0.7545], ["O", 0.6926, 0.3822, 0.6313], ["O", 0.1064, 0.2927, 0.6378], ["O", 0.7367, 0.2102, 0.6756], ["O", 0.609, 0.9671, 0.7738], ["Si", 0.9629, 0.1171, 0.73], ["Si", 0.2955, 0.8489, 0.8394], ["O", 0.7758, 0.6392, 0.9598], ["Si", 0.178, 0.0664, 0.9437], ["O", 0.7641, 0.1323, 0.8151], ["Si", 0.1971, 0.5892, 0.9413], ["Sc", 0.6625, 0.1535, 0.7188], ["Si", 0.3372, 0.9064, 0.9328], ["Sc", 0.6572, 0.0042, 0.9381], ["O", 0.3538, 0.1832, 0.6405], ["O", 0.2309, 0.4632, 0.7351], ["Si", 0.7567, 0.5115, 0.8106], ["O", 0.6637, 0.357, 0.9641], ["Sc", 0.7469, 0.5448, 0.7104], ["O", 0.3588, 0.5084, 0.8248], ["Sc", 0.3263, 0.9685, 0.6682], ["O", 0.688, 0.7897, 0.7627], ["O", 0.1255, 0.861, 0.7348], ["O", 0.4511, 0.9461, 0.9594], ["O", 0.8056, 0.9916, 0.9121], ["O", 0.5713, 0.4508, 0.6823], ["Si", 0.8349, 0.3848, 0.7574], ["Si", 0.2615, 0.3556, 0.8381], ["O", 0.5326, 0.2232, 0.8712], ["O", 0.8244, 0.1152, 0.719], ["O", 0.4478, 0.7052, 0.7874], ["O", 0.6387, 0.6895, 0.909], ["Sc", 0.0135, 0.8453, 0.6587], ["O", 0.4565, 0.4774, 0.6364], ["O", 0.0883, 0.2138, 0.7054], ["O", 0.6123, 0.5408, 0.7387], ["O", 0.3912, 0.7314, 0.637], ["O", 0.7727, 0.1469, 0.9619], ["Si", 0.6457, 0.4793, 0.9505], ["Sc", 0.2894, 0.3542, 0.9379], ["O", 0.4916, 0.1299, 0.6912], ["Si", 0.8405, 0.5069, 0.645], ["O", 0.996, 0.4543, 0.7486], ["O", 0.5316, 0.066, 0.6357], ["O", 0.6209, 0.3771, 0.8243], ["Sc", 0.1751, 0.1671, 0.6612], ["Si", 0.5346, 0.7764, 0.6545], ["O", 0.2841, 0.829, 0.696], ["O", 0.1683, 0.0053, 0.68], ["O", 0.7597, 0.2169, 0.7629], ["Si", 0.5261, 0.3448, 0.8522], ["O", 0.3069, 0.1782, 0.964], ["Si", 0.0884, 0.4051, 0.8871], ["O", 0.0207, 0.9825, 0.9589], ["Sc", 0.9904, 0.6545, 0.8674], ["Sc", 0.9599, 0.3226, 0.6599], ["O", 0.3115, 0.3917, 0.6846], ["Si", 0.3217, 0.6153, 0.8091], ["Si", 0.684, 0.5856, 0.8944], ["O", 0.3021, 0.7059, 0.8333], ["O", 0.6797, 0.0999, 0.8873], ["Si", 0.8299, 0.0996, 0.8863], ["O", 0.9611, 0.4723, 0.633], ["O", 0.5105, 0.6599, 0.6784], ["O", 0.5926, 0.4975, 0.8674], ["O", 0.6778, 0.8649, 0.8171], ["O", 0.2565, 0.7414, 0.9254], ["O", 0.7439, 0.3704, 0.7286], ["O", 0.391, 0.9795, 0.7441], ["Si", 0.4653, 0.5007, 0.6702], ["O", 0.9535, 0.9664, 0.7287], ["O", 0.0545, 0.5442, 0.9589], ["Si", 0.973, 0.8323, 0.7269], ["O", 0.8644, 0.7052, 0.7479], ["O", 0.2134, 0.9395, 0.9395], ["O", 0.2303, 0.6988, 0.7449], ["O", 0.8534, 0.6809, 0.8932], ["O", 0.8336, 0.4861, 0.6779], ["O", 0.6616, 0.8013, 0.6337], ["Si", 0.6053, 0.8288, 0.7857], ["Si", 0.666, 0.078, 0.654], ["O", 0.1873, 0.5312, 0.7881], ["O", 0.1951, 0.1023, 0.7808], ["O", 0.0375, 0.5089, 0.8774], ["O", 0.0253, 0.1877, 0.7609], ["O", 0.186, 0.4724, 0.917], ["O", 0.7018, 0.6053, 0.7943], ["O", 0.1946, 0.1677, 0.918], ["O", 0.8681, 0.6584, 0.6337], ["O", 0.3239, 0.6126, 0.9621], ["O", 0.1456, 0.2649, 0.8145], ["Sc", 0.7989, 0.8194, 0.9312], ["O", 0.8032, 0.1288, 0.6337], ["Si", 0.5244, 0.0758, 0.878], ["Si", 0.8123, 0.018, 0.8234], ["Si", 0.6596, 0.1168, 0.789], ["O", 0.445, 0.0058, 0.9085], ["O", 0.6812, 0.8546, 0.9596], ["O", 0.596, 0.9294, 0.6706], ["Si", 0.707, 0.6544, 0.7619], ["Sc", 0.5485, 0.2741, 0.6632], ["O", 0.0182, 0.0046, 0.6371], ["Sc", 0.3392, 0.0436, 0.7809], ["O", 0.2743, 0.902, 0.8093], ["O", 0.8761, 0.5945, 0.8333], ["O", 0.5365, 0.147, 0.794], ["O", 0.6392, 0.4564, 0.917]]}, "definitions": "The barrier for holes is the channel's valence edge less the insulator's, and that for electrons is the insulator's conduction edge less the channel's. By our own rule, the glass's valence edge passes over one filled level for every 20 anions, which in oxides usually puts it 0.2 to 0.7 eV under the highest, and with nitrogen can put it further. Its conduction edge passes over up to as many empty levels that are spread over fewer than ten atoms.", "run_times": ["r²SCAN and HSE06 on the channel's crystal (4 atoms): 11 s on 16 vCPUs (Intel Xeon).", "melt, quench and vibrations of the glass with PET-MAD, 6 runs (114 atoms): 978 to 2,525 s each on 4 vCPUs (AMD EPYC, Intel Xeon).", "r²SCAN relaxation of the glass in the DFT code, 6 runs (114 atoms): 125 to 663 s each on 16 vCPUs (AMD EPYC, Intel Xeon).", "levels of the glass in the DFT code, once with HSE06 and twice with dielectric-dependent PBE0, 6 runs (114 atoms): 268 to 544 s each on 16 vCPUs (AMD EPYC, Intel Xeon).", "melt and quench of the insulator on the channel with PET-MAD, 10 runs (291 atoms): 796 to 1,895 s each on 16 vCPUs (AMD EPYC, Intel Xeon).", "r²SCAN relaxation of the stack in the DFT code, 10 runs (381 atoms): 300 to 758 s each on 16 vCPUs (AMD EPYC)."]}